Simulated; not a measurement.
{"formula": "Li2Ca3Al", "space_group": "P-3m1", "property": "plasma frequency and Fermi velocity", "method": {"name": "r²SCAN", "program": "The DFT code and BoltzTraP2 26.3.1", "known_error": "In our tests on 28 metals, its plasma frequencies missed the measured ones by 13% in the median and were mostly too high, most of all in the magnets Fe and FeSn, at 1.7 and 2.6 times the measured."}, "notes": ["BoltzTraP2 interpolated the bands from 1429 irreducible k-points. The sums over the Fermi surface are at 300 K, without spin–orbit coupling. The plasma frequency is Drude's, unscreened. All electrons are taken to have one mean free path λ, which isn't calculated. Correlations that make electrons heavier are left out."], "values": {"plasma_frequency_eV": 2.58, "rms_fermi_velocity_1e5_m_per_s": 3.37, "resistivity_times_mean_free_path_1e-16_ohm_m2": 27.1, "lowest_plasma_frequency_eV": 2.52, "highest_plasma_frequency_eV": 2.69, "resistivity_times_mean_free_path_along_best_axis_1e-16_ohm_m2": 25.1, "resistivity_times_mean_free_path_along_worst_axis_1e-16_ohm_m2": 28.2}, "structure": {"cell": {"a": 5.437, "c": 13.543}, "sites": [["Li", "1a", 0, 0, 0], ["Li", "1b", 0, 0, 0.5], ["Li", "2d", "1/3", "2/3", 0.1776], ["Ca", "2c", 0, 0, 0.2617], ["Ca", "2d", "1/3", "2/3", 0.42], ["Ca", "2d", "1/3", "2/3", 0.9074], ["Al", "2d", "1/3", "2/3", 0.6646]], "relaxed_in": "r²SCAN", "starting_structure": "a calculated one from the Alexandria database"}, "ground_state": {"method": "r²SCAN", "program": "dft", "energy_above_hull_meV_per_atom": 16, "magnetic_order": "none"}, "notes_on_the_results": {"notes": ["The plasma frequency is 2.52 eV in the ab plane and 2.69 along c, with a root mean square of 2.58. On their own k-mesh, these sums have 0.65 states per eV and atom at the Fermi level.", "The resistivity times λ is 28.2 × 10⁻¹⁶ Ω m² in the ab plane and 25.1 along c, with a harmonic mean of 27.1."]}, "run_times": {"this_property": ["r²SCAN single point with band energies (12 atoms, 144 k-points, bands at 31 k-points): 22 s on 4 vCPUs (Intel Xeon).", "r²SCAN single point with band energies, 8 runs (12 atoms, 144 k-points): from 5 s (bands at 69 k-points) to 78 s (bands at 320 k-points) on 16 vCPUs, summing to 3.8 min.", "BoltzTraP2, band interpolation and Boltzmann transport, 5 runs (12 atoms, 8 bands): from 3 s (31 irreducible k-points) to 11 s (1,429 irreducible k-points) on 4 vCPUs, summing to 25 s.", "Together these used 63 vCPU-minutes."]}}